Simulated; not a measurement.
{"formula": "Li4VI6F", "space_group": "Cm", "property": "orbital make-up of the electronic states", "method": {"name": "r²SCAN+U+rVV10 (U = 1 eV on V), with Löwdin's projections of the states", "program": "our DFT code", "known_error": "In our tests on eleven compounds of Cr to Ni, VASP's U, which acts on other orbitals than our DFT code's, gave the d states 1 to 9 points more of the valence edge, in one made the lowest empty state another band's, and moved the d states' centre up by up to 0.4 eV and the anion's p down by up to 0.6 in the five where those were compared, while another choice of orbitals often changes a share by 10 to 60% of itself."}, "notes": ["Our DFT code projects the states on free atoms' orbitals, made orthogonal by Löwdin's method, and our own script averages over energy, so counts and shares are approximate.", "A shell's centre is the mean energy of the middle 80% of its filled states, over all its element's atoms, and its marks are the means around their 10% and 90% points. Its count includes its share of the bonds, so a formally empty shell has one too.", "What a shell has below the lowest energy that is counted, as in the 2s bands of N, O and F, is left out, so its count can be short.", "Energies are from the valence-band top, and states are counted down to −12 eV. A shell may have gaps between its marks, so its centre is a mean and needn't be a level. Weight in a distant band can pull a mark far out, and the centre too.", "The U lowers the filled states of the shell that it acts on and raises the empty ones, so these figures depend on its size.", "The shares of the highest filled and the lowest empty state are means over any states that are degenerate with them. Those within 0.3 eV can differ, since a flatter band nearby can outweigh that state.", "The rest of the states lies in shells that aren't named, such as most elements' outer s, or in no orbital, as between the atoms. Most metals' empty p shells aren't projected on, so their neighbours' counts and shares take in part of that weight.", "These states are calculated without spin–orbit coupling, which would split I 5p.", "The remaining notes are on the crystal's structure and ground state.", "In our tests on five chlorides and bromides, the gap in r²SCAN with a U was up to 1.5 eV too narrow. We have tested no fluoride, whose gap may be several eV too narrow.", "With spin–orbit coupling a gap in r²SCAN+U+rVV10 is usually too narrow, so it needn't be nearer the real one than the gap without.", "r²SCAN+U+rVV10 can choose the wrong magnetic order, or give one to a crystal that really has none.", "With a U, an order of the d orbitals can distort a crystal far more than it really does."], "caution": "The crystal's structure or ground state is in some doubt; see the notes after the results.", "values": {"filled_shells": {"V 3d": {"electrons_per_atom": 3.5, "centre_eV": -1.62, "lower_mark_eV": -3.0, "upper_mark_eV": -0.4}, "I 5p": {"electrons_per_atom": 5.5, "centre_eV": -1.56, "lower_mark_eV": -3.0, "upper_mark_eV": -0.3}, "F 2p": {"electrons_per_atom": 5.9, "centre_eV": -5.05, "lower_mark_eV": -5.2, "upper_mark_eV": -4.6}}, "shares_within_0.3_eV_of_the_valence_band_top_percent": {"I 5p": 93, "V 3d": 6, "the rest": 1}, "shares_within_0.3_eV_of_the_conduction_band_bottom_percent": {"V 3d": 84, "I 5p": 14, "the rest": 2}, "shares_of_the_highest_filled_state_percent": {"I 5p": 99}, "shares_of_the_lowest_empty_state_percent": {"V 3d": 87, "I 5p": 12, "the rest": 2}}, "structure": {"cell": {"a": 13.402, "b": 8.089, "c": 7.874, "beta": 124.89}, "sites": [["Li", "2a", 0, 0, 0], ["Li", "2a", 0.1813, 0, 0.9131], ["Li", "4b", 0.2596, 0.1831, 0.3144], ["V", "2a", 0.4362, 0, 0.9144], ["I", "2a", 0.1923, 0, 0.5676], ["I", "2a", 0.6693, 0, 0.2676], ["I", "4b", 0.3767, 0.2485, 0.0899], ["I", "4b", 0.4852, 0.2408, 0.7181], ["F", "2a", 0.1743, 0, 0.1421]], "relaxed_in": "r²SCAN+U+rVV10 (U = 1 eV on V)", "starting_structure": "a calculated one, made by putting other elements into a structure from the Materials Project or the Crystallography Open Database and relaxing it with the learned potential PET-OMat"}, "ground_state": {"method": "r²SCAN+U+rVV10", "program": "our DFT code", "energy_above_hull_meV_per_atom": 69, "magnetic_order": "antiferromagnetic", "kind_of_order_is_decided_in_this_method": false}, "notes_on_the_results": {"notes": ["The remaining notes are on the crystal's structure and ground state.", "The crystal's relaxation began in space group F-43m with 12 atoms in the primitive cell, and didn't keep that symmetry.", "The magnetic order is undecided, since the lowest states are too close to rank with confidence. The spins lie 7.8 Å or more apart and hardly couple, so they would be paramagnetic at all but the lowest temperatures.", "The gap depends on the order: in r²SCAN+U+rVV10 and on the same k-points, another state, with a net moment of 2.0 μB per formula unit, has a gap that is 0.06 eV narrower.", "The electrons with a U may settle in several states, and this is the lowest that a search found in this cell.", "The ground state's band edges weren't searched for again with spin–orbit coupling, so its gap with that may be too wide."]}, "run_times": {"this_property": ["Our DFT code, r²SCAN+U+rVV10 single point with density of states (24 atoms, 48 k-points, 245-point k-mesh for the density of states, spin-polarised): 7.8 min on 16 vCPUs (Intel Xeon)."]}}